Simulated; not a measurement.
{"formula": "CaNi2O4", "space_group": "P2/c", "property": "magnetic ground state among collinear orders", "method": {"name": "r²SCAN+U (U = 2.4 eV on Ni)", "program": "dft", "known_error": "On oxides and halides with a U in our tests, it told rightly whether a magnet has a net moment or is an antiferromagnet in 158 of 184, missed measured ordered moments by 0.3 μB on average, and gave an order to 10 of 11 that really have none. Its competing phases and elements may have used one too. Put on one zero, their energies agreed within 0.13 meV per atom in nine of ten, but about one magnetic run in fifty ended in another state."}, "notes": ["The moments are spins alone, and a site's is that within a sphere whose radius is about 0.4 of its atom's shortest bond.", "A label such as Ni2 counts that element's sites, in the structure's order.", "In our tests on oxides, the gap in r²SCAN with a U missed measured ones by 0.5 eV on average, and was about as often too wide as too narrow.", "With a U, an order of the d orbitals can distort a crystal far more than it really does."], "caution": "Some of these results are doubtful; see the notes after them.", "values": {"magnetic_order": "ferrimagnetic", "kind_of_order_is_decided_in_this_method": false, "net_moment_μB_per_formula_unit": 1.0, "magnetisation_T": 0.15, "site_moments_μB": {"Ni2": 0.97, "Ni1": -0.94, "Ni3": 0.95, "O2": -0.19, "O3": 0.06, "O1": 0.08, "O4": 0.04}, "list_of_orders_from_another_structure_or_filling": [{"order": "parallel spins", "energy_meV_per_magnetic_atom": 0}, {"order": "spins opposed in none of the Ni–Ni pairs at 2.87 Å, none at 2.91 Å and all at 5.32 Å", "energy_meV_per_magnetic_atom": 4.6}, {"order": "spins opposed in 1/4 of the Ni–Ni pairs at 2.87 Å, half at 2.91 Å and all at 5.32 Å", "energy_meV_per_magnetic_atom": 7.1}, {"order": "spins opposed in 1/4 of the Ni–Ni pairs at 2.87 Å, 1/4 at 2.91 Å and none at 5.32 Å", "energy_meV_per_magnetic_atom": 7.5}, {"order": "the ground state's order (spins opposed in half of the Ni–Ni pairs at 2.87 Å, half at 2.91 Å and none at 5.32 Å)", "energy_meV_per_magnetic_atom": 14.8}]}, "structure": {"cell": {"a": 5.841, "b": 4.939, "c": 11.923, "beta": 114.74}, "sites": [["Ca", "2e", 0, 0.1367, 0.25], ["Ca", "2f", 0.5, 0.5277, 0.25], ["Ni", "2a", 0, 0, 0], ["Ni", "2d", 0.5, 0, 0], ["Ni", "4g", 0.2415, 0.4962, 0.9915], ["O", "4g", 0.1161, 0.3222, 0.0987], ["O", "4g", 0.1967, 0.1741, 0.9033], ["O", "4g", 0.3019, 0.1838, 0.586], ["O", "4g", 0.3861, 0.3276, 0.3969]], "relaxed_in": "r²SCAN+U (U = 2.4 eV on Ni)", "starting_structure": "a calculated one from the Materials Project"}, "ground_state": {"method": "r²SCAN+U", "program": "dft", "energy_above_hull_meV_per_atom": 7}, "notes_on_the_results": {"notes": ["By their coarse meshes of k-points, the list's energies can be several meV off.", "The runs in the list of orders had another structure, spin state or filling of the orbitals than the ground state, so their energies don't measure the coupling of its spins.", "The crystal's relaxation began in space group Pmmn with 28 atoms in the primitive cell, and didn't keep that symmetry.", "The magnetic order is undecided, since the lowest states are too close to rank with confidence. One of them has a net moment of 1.5 μB per formula unit, and the values are for another. Spins are opposed in all of the Ni1–Ni3 pairs at 2.85 Å and in none of the Ni2–Ni3 pairs at 2.86 Å.", "This is the lowest state found from 45 collinear starts. The list's distances and energies, per Ni, are from rougher runs with fewer k-points, on the structure to which parallel spins first relaxed. With the two compared states relaxed and with the full k-points, this state lies 1.6 meV per Ni below parallel spins. The gap depends on the order: in r²SCAN+U and on the same k-points, another state, with a net moment of 1.5 μB per formula unit, has a gap that is 0.25 eV narrower. The list leaves out further states, from +7.7 up.", "This order ends lower than in the list, after a relaxation that strains the crystal by up to 4.4% and shifts atoms by up to 0.27 Å.", "Parallel spins gain 74 meV per Ni by a distortion that changes the crystal's symmetry, to which an opposed order led, and the comparison allows for that.", "The electrons with a U may settle in several states, and this is the lowest that a search found in this cell. The orbitals with a U have less symmetry than the starting structure, and the atoms were free to follow."]}}